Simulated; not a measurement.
{"material": "amorphous Zn₅₃In₄₇ oxide", "family": "amorphous oxide semiconductors", "design": {"base": "Zn", "second": "In", "second_percent": 47, "third": null, "third_percent": 0, "fourth": null, "fourth_percent": 0}, "nominal_atomic_percent": {"In": 21.03, "O": 55.26, "Zn": 23.71}, "method": "One cell of this glass, which learned potentials quenched from the melt and DFT then relaxed. One cell's values scatter about the glass's. Springs kept the hot anions from pairing. So fast a quench leaves more disorder than a real glass has, and the composition may really crystallise or unmix. VASP then calculated the cells in r²SCAN+rVV10 at one k-point, without spin. A cell counts as relaxed if no force is over 0.15 eV/Å. A learned potential proposes how the ions follow a strain or a field, and directions in which it slides are pinned. That can leave one cell's modulus a fifth too high. The moduli are Voigt's averages, an upper bound. Neighbours are counted within 1.32 times the cation's usual distance to its three nearest anions, and their means are over the cations. The mean bond length averages each kind of bond's median. The formation energy is from the elements' crystals and molecules, whose runs had their own cutoff and k-meshes, with no correction. The electrons' responses are plain r²SCAN's. The spectrum is of independent electrons on a finer mesh, with the empty bands raised by HSE06's shift. Tauc's line is fitted where α is 30,000 to 200,000 per cm, and no gap is given where it ends well below the cells' lowest transitions. The index is at 633 nm, from ε∞ in a finite field, with that spectrum's dispersion.", "check_against_measurements": {"summary": "Against measurements on dense films and bulk glasses of oxides and oxynitrides, this method's mean error, and its root-mean-square error in a change, were: density 1% low and 5% (45 cases); Young's modulus 18% low and 21% (29 cases); index 1% high and 3% (34 cases); dielectric constant κ 3% low and 37% (76 cases); Tauc gap 13% low and 23% (31 cases, and 1 with no value). Over amorphous materials of all sorts, they were 1% high and 2% for 50 bond lengths, and 1% high and 13% for 53 coordination numbers. No formation energy or thermal conductivity was compared.", "properties": {"density": {"bar": "met", "least_change_taken_as_resolved": "12%"}, "Young's modulus": {"bar": "missed, with an error in a change of 21% (23% among films), against a bar of 11% and 64% for predicting no change", "least_change_taken_as_resolved": "26%"}, "refractive index": {"bar": "missed, with an error in a change of 4.1% among films, against a bar of 3.5% and 19% for predicting no change", "least_change_taken_as_resolved": "7%"}, "dielectric constant κ": {"bar": "missed, with an error in a change of 37% (45% among films), against a bar of 15% and 90% for predicting no change", "least_change_taken_as_resolved": "57%"}, "mean bond length": {"bar": "missed, with an error in a change of 2.7% among films, against a bar of 2% and 22% for predicting no change", "least_change_taken_as_resolved": "4%"}, "mean coordination number": {"bar": "missed, with an error in a change of 13% (15% among films), against a bar of 10% and 69% for predicting no change", "least_change_taken_as_resolved": "17%"}}}, "atoms_in_the_cell": {"In": 20, "O": 53, "Zn": 23}, "density_g_per_cm3": 6.283, "youngs_modulus_gpa": 106.692, "mean_coordination": 4.744, "mean_bond_length_angstrom": 2.059, "formation_energy_ev_per_atom": -1.658, "bulk_modulus_gpa": 119.857, "shear_modulus_gpa": 39.468, "failures": [], "structure_from_the_learned_potential": {"cubic_cell_side_angstrom": 10.744, "positions_angstrom": {"In": [[5.732, 4.761, 1.753], [2.742, 3.975, 6.479], [0.039, 7.665, 0.612], [4.358, 1.933, 0.778], [3.214, 7.236, 6.601], [1.357, 4.603, 0.558], [6.158, 5.802, 6.311], [7.56, 7.869, 0.626], [5.22, 1.093, 4.026], [8.905, 7.519, 5.877], [2.516, 2.624, 3.386], [1.837, 1.905, 8.975], [3.476, 7.133, 0.925], [10.382, 0.023, 3.506], [2.132, 10.356, 1.334], [0.752, 9.776, 7.043], [7.693, 2.86, 3.864], [3.115, 9.402, 4.005], [9.238, 2.684, 9.177], [5.962, 9.718, 6.604]], "O": [[7.803, 9.291, 5.458], [6.986, 2.538, 8.465], [5.841, 2.456, 2.569], [0.569, 0.211, 8.774], [10.008, 8.339, 7.43], [4.548, 8.525, 10.108], [5.9, 0.542, 0.293], [1.041, 9.292, 3.098], [2.588, 7.452, 4.591], [8.759, 1.275, 2.75], [2.716, 5.805, 10.175], [8.327, 5.825, 7.053], [1.617, 2.151, 6.775], [5.89, 6.614, 0.724], [1.881, 4.38, 4.419], [4.187, 5.444, 5.741], [9.043, 6.78, 1.592], [3.855, 2.36, 5.026], [9.376, 2.345, 7.152], [7.568, 7.518, 9.282], [10.223, 0.085, 5.605], [5.151, 9.781, 4.535], [7.083, 6.886, 4.579], [7.662, 4.543, 2.519], [6.962, 9.383, 2.001], [0.44, 3.089, 9.991], [0.647, 1.843, 3.741], [5.241, 7.81, 7.041], [3.427, 3.147, 8.352], [3.027, 0.598, 10.333], [1.366, 6.509, 1.81], [5.523, 5.453, 8.408], [3.45, 0.738, 2.691], [8.589, 1.149, 10.442], [4.955, 0.7, 7.174], [10.513, 4.131, 1.927], [8.381, 4.482, 9.977], [2.166, 8.391, 8.032], [2.613, 3.054, 1.345], [6.742, 3.861, 5.7], [3.946, 5.544, 2.301], [3.754, 8.921, 2.029], [1.766, 8.707, 0.093], [9.492, 3.572, 4.759], [2.433, 10.114, 5.827], [5.196, 3.712, 0.019], [0.254, 0.505, 1.325], [10.627, 6.186, 9.87], [7.016, 1.277, 5.184], [10.064, 6.579, 4.344], [9.336, 9.04, 10.638], [1.877, 5.732, 7.198], [7.545, 10.374, 7.964]], "Zn": [[7.589, 0.601, 1.372], [6.813, 0.826, 9.325], [6.09, 2.292, 6.749], [8.597, 3.985, 6.449], [10.431, 2.246, 1.888], [3.988, 4.624, 9.37], [8.927, 6.107, 8.906], [1.377, 6.643, 8.776], [3.319, 5.701, 4.02], [5.223, 9.562, 0.915], [0.905, 7.353, 3.537], [8.968, 4.857, 0.999], [8.707, 9.014, 8.717], [2.969, 9.469, 9.423], [6.757, 8.755, 3.855], [5.62, 7.277, 9.089], [6.551, 4.136, 9.396], [10.206, 0.019, 10.355], [8.45, 0.42, 6.325], [8.371, 6.178, 3.349], [3.224, 1.028, 6.39], [0.044, 4.675, 3.892], [0.006, 2.126, 5.68]]}}, "structure_relaxed_by_dft": {"cubic_cell_side_angstrom": 10.71, "positions_angstrom": {"In": [[5.72, 4.719, 1.752], [2.734, 3.952, 6.451], [0.044, 7.665, 0.649], [4.332, 1.937, 0.753], [3.207, 7.197, 6.589], [1.34, 4.605, 0.541], [6.141, 5.786, 6.287], [7.533, 7.843, 0.625], [5.203, 1.085, 3.999], [8.873, 7.502, 5.868], [2.507, 2.621, 3.368], [1.824, 1.904, 8.941], [3.489, 7.1, 0.922], [10.322, 0.004, 3.492], [2.114, 10.324, 1.321], [0.745, 9.738, 7.014], [7.668, 2.854, 3.857], [3.099, 9.37, 3.986], [9.203, 2.669, 9.142], [5.957, 9.693, 6.579]], "O": [[7.787, 9.262, 5.441], [6.974, 2.533, 8.424], [5.803, 2.468, 2.553], [0.546, 0.222, 8.726], [9.998, 8.281, 7.427], [4.544, 8.497, 10.08], [5.869, 0.549, 0.292], [1.014, 9.243, 3.063], [2.578, 7.432, 4.59], [8.723, 1.274, 2.748], [2.713, 5.805, 10.136], [8.309, 5.805, 7.036], [1.608, 2.141, 6.754], [5.874, 6.584, 0.745], [1.873, 4.36, 4.416], [4.17, 5.418, 5.723], [9.016, 6.774, 1.606], [3.85, 2.352, 5.016], [9.344, 2.305, 7.119], [7.544, 7.492, 9.252], [10.188, 0.056, 5.585], [5.132, 9.747, 4.525], [7.049, 6.862, 4.57], [7.651, 4.515, 2.508], [6.948, 9.363, 1.995], [0.434, 3.101, 9.932], [0.656, 1.806, 3.723], [5.233, 7.785, 7.011], [3.435, 3.117, 8.32], [3.01, 0.6, 10.28], [1.38, 6.485, 1.809], [5.5, 5.435, 8.362], [3.439, 0.736, 2.669], [8.555, 1.152, 10.411], [4.939, 0.687, 7.19], [10.489, 4.121, 1.922], [8.36, 4.462, 9.946], [2.166, 8.372, 7.993], [2.59, 3.05, 1.324], [6.722, 3.853, 5.667], [3.934, 5.505, 2.287], [3.739, 8.887, 2.023], [1.757, 8.684, 0.074], [9.465, 3.551, 4.747], [2.411, 10.09, 5.791], [5.177, 3.703, 0.001], [0.245, 0.507, 1.313], [10.6, 6.167, 9.88], [6.984, 1.268, 5.167], [10.036, 6.554, 4.353], [9.295, 9.014, 10.624], [1.867, 5.694, 7.201], [7.524, 10.338, 7.948]], "Zn": [[7.571, 0.593, 1.359], [6.759, 0.825, 9.286], [6.047, 2.297, 6.724], [8.582, 3.972, 6.44], [10.386, 2.242, 1.882], [3.962, 4.617, 9.327], [8.913, 6.087, 8.886], [1.36, 6.653, 8.757], [3.311, 5.686, 3.999], [5.207, 9.54, 0.922], [0.904, 7.311, 3.537], [8.948, 4.851, 0.995], [8.691, 8.988, 8.696], [2.98, 9.447, 9.381], [6.738, 8.729, 3.839], [5.601, 7.261, 9.043], [6.533, 4.131, 9.354], [10.17, 0.02, 10.313], [8.435, 0.466, 6.334], [8.341, 6.148, 3.346], [3.219, 1.016, 6.387], [0.043, 4.662, 3.884], [0.014, 2.104, 5.643]]}}, "run_times": ["melt and quench on the learned potential PET-MAD-S 1.6 (with VASP's single points, to correct its pressure), 6 runs (96 to 103 atoms): 2,729 to 4,691 s each on 16 vCPUs (AMD EPYC, Intel Xeon).", "r²SCAN+rVV10 relaxation in VASP, 6 runs (96 to 103 atoms): 787 to 3,495 s each on 16 vCPUs (AMD EPYC, Intel Xeon).", "r²SCAN response to a field in VASP, 4 runs (96 to 103 atoms): 2,276 to 4,030 s each on 16 vCPUs (AMD EPYC, Intel Xeon).", "r²SCAN+rVV10 force constants in VASP, 4 runs (96 to 103 atoms): 1,482 to 2,605 s each on 16 vCPUs (AMD EPYC, Intel Xeon).", "r²SCAN+rVV10 elastic constants in VASP, 6 runs (96 to 103 atoms): 2,350 to 3,714 s each on 16 vCPUs (AMD EPYC, Intel Xeon).", "HSE06 levels in VASP, 4 runs (96 to 103 atoms): 305 to 513 s each on 16 vCPUs (AMD EPYC, Intel Xeon).", "r²SCAN optical spectrum in VASP, 4 runs (96 to 103 atoms): 1,521 to 2,814 s each on 16 vCPUs (AMD EPYC, Intel Xeon)."]}